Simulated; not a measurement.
{"material": "amorphous As₃₈Se₆₂", "nominal_atomic_percent": {"As": 38.0, "Se": 62.0}, "how_its_cells_were_made": "A learned potential (a NEP) cooled 6 melts of about 100 atoms (starting temperature 1200 K) at 0.7 K/ps, under 0.3 GPa, and another, PET-MAD, annealed them. VASP, in r²SCAN+rVV10 without spin, then relaxed each glass's atoms and volume at 0 K. The melts were cooled under a load, which was chosen to bring six trial glasses near their measured densities. So fast a quench leaves more disorder than a real glass has, and the composition may really crystallise or unmix.", "cells": 6, "density": {"method": "The volume that VASP's r²SCAN+rVV10 gave after the learned potential's quench.", "known_error": "It was about 4% under the measured density in 32 chalcogenide glasses and films.", "g_per_cm3": 4.42}, "thermal_conductivity": {"method": "Calculated by the harmonic theory of Allen and Feldman, in r²SCAN+rVV10 without spin, by our plane-wave PAW DFT code. That relaxed each cell's atoms again at its volume, to 0.003 eV/Å, and found its force constants by perturbation theory, at 300 eV and Γ. They were interpolated to 4×4×4 wavevectors, with the long-ranged forces of the Born charges. Those forces are left out in cell 3, where the filled and empty levels at that k-point, which may be a defect's, lie within 0.5 eV, and the levels there are smeared by 0.05 eV. A mode's diffusivity sums its couplings to the others by the heat flux, and we gave that sum's delta function a Gaussian's standard deviation of 0.37 to 0.4 meV, which is four spacings of the lower half of the modes. The modes have Bose–Einstein statistics, and the structure is frozen at every temperature. Anharmonicity, the long free paths of sound waves, any electrons' heat and a film's interfaces are left out.", "known_error": "It usually reads low, and it failed its check on changes. For about 35 chalcogenide glasses and films at room temperature, it gave a median of about 0.75 of the measured value, and 0.6 to 1.15 for eight in ten. Most bulk selenides read about 0.7, as did Ge₂Sb₂Te₅, the best-measured film, while one laboratory's films and two Te-rich glasses mostly read high. It followed the changes among bulk Ge–Ga–Se glasses, but among like tellurides it did worse than assuming none. Other temperatures are unchecked, and many such glasses soften or crystallise below 600 K.", "numerical_tests": "In tests on about ten chalcogenide cells, another k-point moved the value at 300 K by up to 4%, and the recommended 500 eV by about 1% at most. Leaving out the Born charges' forces lowered it by 2 to 6%. VASP's force constants, with our own sum, gave 7% more in one cell. Twice the atoms moved GeSe₂'s by −1 ± 3%.", "cautions": ["Some of these results are doubtful; see the notes after them."], "at_300_k_w_per_m_k": 0.154, "its_standard_error_over_the_cells": 0.004, "by_cell_at_300_k_w_per_m_k": {"1": 0.143, "2": 0.154, "3": 0.154, "4": 0.162, "5": 0.147, "6": 0.165}, "thermal_diffusivity_at_300_k_mm2_per_s": 0.114, "by_temperature_w_per_m_k": {"100 K": 0.138, "150 K": 0.147, "200 K": 0.151, "250 K": 0.153, "300 K": 0.154, "400 K": 0.156, "500 K": 0.156, "600 K": 0.157}, "notes_on_the_results": {"cautions": ["In cells 2, 4 and 5, some interpolated modes away from Γ are imaginary, and are left out."]}}, "minimum_thermal_conductivity": {"method": "Cahill and Pohl's formula, for comparison, with the speeds of sound from Voigt's averages of VASP's r²SCAN+rVV10 elastic constants. For those a learned potential proposed how the ions follow a strain.", "known_error": "It reads high. For about 35 chalcogenides, the value at 300 K was a median 1.3 times the measured one, and 1.1 to 2.1 for eight in ten. Such cells' Young's moduli average about 14% under the measured ones, so the speeds are probably a little low.", "longitudinal_and_transverse_speeds_km_per_s": [2.12, 1.1], "at_300_k_w_per_m_k": 0.25, "at_high_temperature_w_per_m_k": 0.25}, "thermodynamics": {"method": "Our harmonic sums over the same r²SCAN+rVV10 modes of our DFT code, at constant volume.", "known_error": "They weren't checked against measurements. They leave out anharmonicity, expansion, the glass transition and the configurational entropy.", "heat_capacity_j_per_g_k": {"100 K": 0.226, "150 K": 0.269, "200 K": 0.289, "250 K": 0.3, "300 K": 0.306, "400 K": 0.313, "500 K": 0.316, "600 K": 0.318}, "vibrational_entropy_at_300_k_j_per_k_and_mole_of_atoms": 42.2, "zero_point_energy_mev_per_atom": 25.9}, "vibrations": {"method": "Our sums over the same harmonic r²SCAN+rVV10 modes and Allen–Feldman diffusivities of our DFT code, with the cells pooled. A participation ratio is 1 where all atoms share a mode's energy equally.", "known_error": "They weren't checked against measurements. In four cells of various glasses, VASP's wavenumbers agreed within about 5 cm⁻¹ (root mean square). So small a cell describes the lowest band poorly, and overstates a localised mode's participation ratio.", "columns": ["per cent of the modes", "their mean diffusivity in mm²/s", "per cent of the conductivity at 300 K", "their mean participation ratio at Γ", "per cent of the infrared intensity at Γ, by the Born charges of cells 1, 2, 4, 5 and 6"], "by_wavenumber_per_cm": {"0 to 20": [3.2, 0.432, 12.8, 0.46, 0.3], "20 to 40": [9.7, 0.28, 25.1, 0.49, 1.1], "40 to 60": [11.2, 0.194, 19.9, 0.48, 1.8], "60 to 80": [10.4, 0.143, 13.6, 0.44, 2.2], "80 to 100": [8.9, 0.107, 8.6, 0.41, 2.4], "100 to 120": [8.1, 0.077, 5.6, 0.35, 3.0], "120 to 140": [5.9, 0.041, 2.2, 0.24, 2.7], "140 to 160": [3.2, 0.018, 0.5, 0.12, 2.0], "160 to 180": [0.6, 0.016, 0.1, 0.06, 4.1], "180 to 200": [2.2, 0.024, 0.5, 0.09, 13.8], "200 to 220": [6.5, 0.041, 2.3, 0.19, 26.3], "220 to 240": [9.9, 0.045, 3.7, 0.26, 21.8], "240 to 260": [11.0, 0.037, 3.3, 0.26, 10.1], "260 to 280": [7.9, 0.026, 1.7, 0.17, 6.9], "280 to 300": [1.1, 0.01, 0.1, 0.08, 1.1], "300 to 320": [0.1, 0.002, 0.0, 0.02, 0.6]}}, "dielectric_response": {"method": "Perturbation theory in r²SCAN+rVV10 by our DFT code, on one shifted k-point, with the ions' part from the harmonic modes at Γ. One soft mode can dominate that part in a cell, so these are medians over cells 1, 2, 4, 5 and 6.", "known_error": "These weren't checked against measurements, and defect levels in a quenched cell's gap can inflate them. In 99 chalcogenide cells the electronic constant was a median 6% above that of a method in VASP, and the static one 9%.", "electronic_dielectric_constant": 8.36, "static_dielectric_constant": 12.9, "mean_born_charges_e": {"As": 1.78, "Se": -1.09}}, "run_times": ["r²SCAN+rVV10 relaxation, perturbation theory with a field and Allen–Feldman sums in our DFT code, 5 runs (100 atoms): 1,010 to 1,234 s each on 16 vCPUs (AMD EPYC).", "r²SCAN+rVV10 relaxation, perturbation theory and Allen–Feldman sums in our DFT code (100 atoms): 894 s on 16 vCPUs (AMD EPYC)."]}